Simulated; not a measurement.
{"formula": "La10OSe14", "space_group": "I4_1/acd", "property": "relaxed structure and ground state", "method": {"name": "LAK", "program": "VASP 6.6.1", "in_general": "The crystal is relaxed with density functional theory in VASP, a plane-wave PAW code, using LAK, a meta-GGA functional, with spin. DFT starts from a learned potential's guess (PET-MAD or PET-OMat) where that lies near the starting structure, and from the starting structure too where the guess goes far. A few collinear magnetic orders are tried wherever a moment survives, and the relaxation keeps the starting symmetry unless such an order lowers it. All this is at 0 K, for perfectly ordered crystals, without zero-point energy, spin–orbit coupling, a Hubbard U or long-range dispersion forces. VASP gives the energies, forces and stresses, and our own optimiser moves the atoms and the cell, with the stress corrected for the finite cutoff."}, "structure": {"origin_choice": 2, "cell": {"a": 16.221, "c": 21.53}, "sites": [["La", "16f", 0.1348, 0.3848, 0.125], ["La", "32g", 0.0061, 0.3788, 0.3096], ["La", "32g", 0.1279, 0.0283, 0.0471], ["O", "8a", 0, 0.25, 0.375], ["Se", "16e", 0.35, 0, 0.25], ["Se", "32g", 0.0243, 0.1179, 0.503], ["Se", "32g", 0.0378, 0.0704, 0.1722], ["Se", "32g", 0.1547, 0.0733, 0.9062]], "relaxed_in": "LAK", "starting_structure": "a measured one from the Crystallography Open Database", "before_relaxation": {"space_group": "I4_1/acd", "origin_choice": 2, "cell": {"a": 15.92, "c": 21.065}, "sites": [["La", "16f", 0.1333, 0.3833, 0.125], ["La", "32g", 0.0043, 0.3796, 0.3096], ["La", "32g", 0.13, 0.0269, 0.0472], ["O", "8a", 0, 0.25, 0.375], ["Se", "16e", 0.3552, 0, 0.25], ["Se", "32g", 0.0219, 0.1187, 0.5012], ["Se", "32g", 0.0391, 0.071, 0.1717], ["Se", "32g", 0.1578, 0.0705, 0.9073]]}}, "values": {"volume_Å3_per_atom": 28.33, "density_g_per_cm3": 5.89, "formation_energy_eV_per_atom": -2.347, "band_gap_eV": 2.1, "least_direct_gap_eV": 2.11, "magnetic_order": "none"}, "measured": ["The calculation began from the structure of COD 1508488 (Weber et al., Crystals, 2012, doi:10.3390/cryst2031136)."], "notes_on_the_results": {"notes": ["Relaxed La₁₀OSe₁₄: space group I4_1/acd, 100 atoms in the primitive cell, 28.33 Å³ per atom, 5.89 g/cm³", "Neighbours: La1 has 8 Se at 3.07 to 3.29 Å. La2 has 1 O at 2.52 Å and 7 Se at 2.98 to 3.61 Å [1 more Se at 4.19 Å]. La3 has 8 Se (7 at 3.02 to 3.19 and 1 at 3.74 Å) and 1 La at 3.99 Å [distorted LaSe₈ triangular dodecahedron]. O has 4 La at 2.52 Å. Se1 has 6 La (2 at 3.05, 2 at 3.29 and 2 at 3.31 Å). Se2 has 5 La (4 at 2.98 to 3.18 and 1 at 3.61 Å). Se3 has 5 La at 3.07 to 3.21 Å. Se4 has 6 La (5 at 3.08 to 3.28 and 1 at 3.74 Å).", "Formation energy: −2.347 eV per atom, from double hcp La (space group P6_3/mmc, antiferromagnetic in LAK, unlike the real metal), O₂ molecules and trigonal Se (space group P3_121).", "Magnetism: no moments survive from a start with parallel spins.", "Band gap (LAK): 2.10 eV, indirect, from Γ to a point near k = (0, 0, 0.33). At their nearest, the two edges' k-points lie 0.10 Å⁻¹ apart. The least direct gap is 2.11 eV, at Γ. Here k is in the reciprocal axes of the conventional cell."]}, "run_times": {"this_calculation": ["The learned potential PET-MAD, first guess at the structure, which DFT may not use (100 atoms): 20 s on 4 vCPUs (AMD EPYC).", "VASP, LAK single point, 2 runs (100 atoms): 3.6 h (2×2×2 k-mesh) and 4.7 h (4 k-points, spin-polarised, light settings) on 16 vCPUs.", "The learned potential PET-OMat, finite-difference Hessian to precondition DFT's relaxation (100 atoms): 18 s on 4 vCPUs (AMD EPYC).", "VASP, LAK relaxation (100 atoms, 4 k-points, 4 steps): 4.1 h on 16 vCPUs (AMD EPYC).", "VASP, LAK single point with band energies, unfinished (100 atoms, 4 k-points): 6.0 h on 16 vCPUs (AMD EPYC).", "VASP, LAK single point with band energies (100 atoms, 2×2×2 k-mesh, bands at 33 k-points): 9.1 h on 32 vCPUs (AMD EPYC).", "Together these used 585 vCPU-hours."]}}